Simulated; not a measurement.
{"formula": "CuGaMo2O8", "space_group": "C2/c", "property": "band gap", "method": {"name": "HSE06, without phonons or spin–orbit coupling, but for the values that name the coupling", "program": "dft", "known_error": "In our tests on nine compounds of Cu with an early transition metal, HSE06 was usually too wide, by 0.3 eV on average, and in two such oxides of Ag it was within 0.25."}, "notes": ["HSE06's band edges were sought on its k-mesh, at points where the ground state's bands lie at or near their edges, and where its own levels pointed to a narrower gap. So a place that symmetry doesn't fix is usually taken from those bands, and is only rough.", "Coordinates of k are in the reciprocal axes of the conventional cell."], "values": {"band_gap_eV": 1.22, "gap_type": "indirect", "valence_top_at": "near k = (0.67, 0, 0.49)", "conduction_bottom_at": "zone-boundary point k = (0, 1, 0)", "least_direct_gap_eV": 1.45, "least_direct_gap_at": "near k = (0.72, 0.06, 0.33)", "band_gap_with_spin_orbit_eV": 1.21}, "structure": {"cell": {"a": 9.187, "b": 11.347, "c": 4.879, "beta": 90.19}, "sites": [["Cu", "4e", 0, 0.1611, 0.25], ["Ga", "4e", 0, 0.6634, 0.25], ["Mo", "8f", 0.2478, 0.0927, 0.7475], ["O", "8f", 0.1186, 0.3164, 0.0832], ["O", "8f", 0.1203, 0.195, 0.6037], ["O", "8f", 0.1355, 0.4406, 0.5754], ["O", "8f", 0.142, 0.0501, 0.0567]], "relaxed_in": "r²SCAN", "starting_structure": "a guess, made by putting other elements into another crystal's structure, and relaxing or resizing it with learned potentials"}, "ground_state": {"method": "r²SCAN", "program": "dft", "energy_above_hull_meV_per_atom": 0, "band_gap_eV": 0.54, "magnetic_order": "none"}, "notes_on_the_results": {"notes": ["The gap with spin–orbit coupling is HSE06's, less the 0.01 eV that the coupling takes from the gap in r²SCAN on this structure."]}, "run_times": {"this_property": ["HSE06 single point with band energies (24 atoms, 54 k-points, bands at 7 k-points): 41 s on 16 vCPUs (AMD EPYC).", "r²SCAN+SOC single point with band energies (24 atoms, 54 k-points, with a search for the band edges over many further k-points): 16 s on 16 vCPUs (AMD EPYC).", "Together these used 15 vCPU-minutes.", "Of these, the runs added for a study of the band edges with spin–orbit coupling (methods run: r²SCAN+SOC) used 4.3 vCPU-minutes.", "A calculation may also rest on runs that weren't added for it."]}}